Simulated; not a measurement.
{"formula": "CaCu6Sb2", "space_group": "P4/mmm", "property": "Mössbauer parameters", "of": {"nucleus": "121Sb"}, "method": {"name": "r²SCAN", "program": "dft", "known_error": "In our tests its isomer shifts missed 16 measured ones by 0.5 mm/s on average, and its quadrupole couplings missed 83 measured ones of various elements, three of them Sb's, by 10% in the median."}, "notes": ["The parameters are for atoms at rest. Velocities are for the γ ray of 37.13 keV. The coupling is eQVzz, for the ground level's tabulated quadrupole moment Q of −543 mb (Stone, IAEA, INDC(NDS)-0833, 2021).", "The isomer shift is against InSb, from the density at the nucleus by a straight line that is fitted to the measured shifts of 16 sites. In our tests that line put InSb itself at +0.47 mm/s, and not at zero. How well it ranks similar crystals hasn't been tested.", "Spin–orbit coupling is left out, which can move the gradients at and beside Sb. In our tests it moved some heavy elements' by next to nothing, and Bi's in Bi₂Se₃ by over half."], "structure": {"cell": {"a": 4.198, "c": 8.9}, "sites": [["Ca", "1a", 0, 0, 0], ["Cu", "1b", 0, 0, 0.5], ["Cu", "1d", 0.5, 0.5, 0.5], ["Cu", "4i", 0, 0.5, 0.3507], ["Sb", "2h", 0.5, 0.5, 0.1797]], "relaxed_in": "r²SCAN", "starting_structure": "a guess, made by putting other elements into a known structure and scaling its cell"}, "values": {"sites": {"Sb": {"isomer_shift_mm_per_s": 0.34, "quadrupole_coupling_mm_per_s": -8.24, "Vzz_1e21_V_per_m2": 18.8, "asymmetry": 0, "Vzz_axis": "along c (towards a neighbouring Cu)"}}}, "ground_state": {"method": "r²SCAN", "program": "dft", "energy_above_hull_meV_per_atom": 96, "magnetic_order": "none"}, "notes_on_the_results": {"notes": ["By Löwdin's projections, Sb's valence shell holds 1.68 s and 4.01 p electrons, of which the p orbital along the axis of Vzz holds 1.19 electrons, and the two across it 1.41 each on average. These counts move charge from anions to cations, so they compare only between sites with like neighbours, and to about 0.03 electron. In our tests such counts followed large changes of a gradient, but not always those of about 10%. In a few test crystals an s electron was worth about −19 mm/s of shift, and a p electron +1."]}, "run_times": {"this_property": ["r²SCAN single point with electric field gradients (9 atoms, 2,560 k-points): 21 s on 16 vCPUs (AMD EPYC).", "r²SCAN single point with electric field gradients (9 atoms, 1,210 k-points): 33 s on 4 vCPUs (AMD EPYC).", "r²SCAN single point (9 atoms, 576 k-points): 31 s on 4 vCPUs (AMD EPYC).", "Together these used 9.9 vCPU-minutes."]}}